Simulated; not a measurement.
{"formula": "TlCuHfSe3", "space_group": "Cmcm", "property": "large polarons", "method": {"name": "r²SCAN, by Fröhlich's model and Feynman's solution of it, from the band masses, the Born charges and the vibrations at Γ", "program": "dft", "known_error": "In our tests on six simple semiconductors and halides, the electrons' coupling lay within 20% of the value that follows from measurements in five (listed by Devreese, arXiv:cond-mat/0004497) and was half of it in CuCl (whose measured phonon we took from memory), and holes, edges of d or f bands and compounds of Pb, Bi or Po weren't tested."}, "notes": ["Spin–orbit coupling is left out. Where an edge is made of the levels of Tl or Hf or Se, other than s levels, it can change that carrier's mass severalfold, and the other values change with the mass.", "Masses are in electron masses, at the polar phonons' energy from each band edge, and α is the Fröhlich coupling. The model leaves out short-range forces, which can trap a carrier whatever its α.", "Here k is in the reciprocal vectors of the cell that is given.", "The remaining notes are on the crystal's structure and ground state.", "r²SCAN puts Cu's and Ag's filled d levels too high, so such a compound's gap is typically 0.6 to 1.1 eV too narrow, and can close."], "caution": "Some of these results are doubtful; see the notes after them.", "values": {"electron_frohlich_coupling": 1.76, "electron_polaron_binding_meV": 31, "electron_polaron_mass_m_e": 0.85, "hole_frohlich_coupling": 1.74, "hole_polaron_binding_meV": 30, "hole_polaron_mass_m_e": 0.77, "mean_longitudinal_polar_phonon_meV": 18}, "structure": {"cell": {"a": 3.848, "b": 14.698, "c": 10.142}, "sites": [["Tl", "4c", 0, 0.2516, 0.25], ["Cu", "4c", 0, 0.5375, 0.25], ["Hf", "4a", 0, 0, 0], ["Se", "4c", 0, 0.9355, 0.25], ["Se", "8f", 0, 0.3758, 0.549]], "relaxed_in": "r²SCAN", "starting_structure": "a calculated one from the Materials Project"}, "ground_state": {"method": "r²SCAN", "program": "dft", "energy_above_hull_meV_per_atom": 0, "magnetic_order": "none"}, "notes_on_the_results": {"notes": ["ε∞ is 10.45 and ε₀ is 44.9, and 1/ε∞ − 1/ε₀, as a mean over directions, is 0.0727. The longitudinal polar modes that screen most lie between 9 and 27 meV.", "Electrons, at Γ: the conductivity mass is 0.55, and α uses ⟨√m⟩² = 0.70. Summed over the polar modes, α is 1.76, and with a mean phonon of 17 meV the length √(ħ/2mω) is 17.7 Å. The polaron is bound by 31.3 meV, and its mass is 0.85. With the band's anisotropy, the coupling is taken to add to the polaron's mass as α = 2.18 would in a round band. By direction and band, the masses run from about 0.25 to 1.7 or more, so one mass stands for them only roughly. Another valley at the zone-boundary point k = (0, 1, 0), 0.07 eV further from the gap, is left out.", "Holes, at the zone-boundary point k = (0, 1, 0): the conductivity mass is 0.46, and α uses ⟨√m⟩² = 0.66. Summed over the polar modes, α is 1.74, and with a mean phonon of 17 meV the length √(ħ/2mω) is 18.4 Å. The polaron is bound by 30.2 meV, and its mass is 0.77. With the band's anisotropy, the coupling is taken to add to the polaron's mass as α = 2.55 would in a round band. By direction and band, the masses run from about 0.19 to 6.5 or more, so one mass stands for them only roughly. At 0.43 Å⁻¹ from this edge the band is still within 0.03 eV of it, where even the heaviest fitted mass would put it 0.11 eV away. So the band is flatter along that way than the model takes it to be, or has another valley there, and these carriers' values are rough.", "With so narrow a calculated gap, ε∞ and a light band's mass can be far off, and the polarons' values with them."]}, "run_times": {"this_property": ["r²SCAN DFPT Γ-point phonons, permittivity and Born charges with their ground state (12 atoms, 144 k-points, further k-points of its own for the field's response): 4.6 min on 16 vCPUs (Intel Xeon).", "r²SCAN single point with band energies, 2 runs (12 atoms, 96 k-points, bands at 56 k-points): 14 to 17 s each on 16 vCPUs (Intel Xeon).", "r²SCAN single point with band energies, 2 runs (12 atoms, 96 k-points, bands at 4 k-points): 22 to 29 s each on 4 vCPUs (Intel Xeon).", "Together these used 85 vCPU-minutes."]}}